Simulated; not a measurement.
{"formula": "LiCaTiF6", "space_group": "Cc", "property": "band gap", "method": {"name": "HSE06, without phonons or spin–orbit coupling", "program": "dft", "known_error": "In our tests on 44 magnetic insulators of 3d metals, HSE06 missed the measured gap, mostly an edge of absorption, by 0.7 eV on average, and was usually too wide."}, "notes": ["Excitations within a partly filled d shell can absorb light far below this gap.", "Coordinates of k are in the reciprocal axes of the conventional cell.", "The remaining notes are on the crystal's structure and ground state.", "r²SCAN+U can choose the wrong magnetic order, or give one to a crystal that really has none.", "A U can give moments to a compound with one d electron that really has none, as it does the metal SrVO₃, and VO₂, whose ions really pair.", "With a U, an order of the d orbitals can distort a crystal far more than it really does."], "caution": "The crystal's structure or ground state is in some doubt; see the notes after the results.", "values": {"band_gap_eV": 3.39, "gap_type": "direct", "valence_top_at": "zone-boundary point k = (0, 1, 0)", "conduction_bottom_at": "zone-boundary point k = (0, 1, 0)", "least_direct_gap_eV": 3.39, "sizes_of_the_largest_moments_within_atomic_spheres_μB": {"Ti": 0.71}}, "structure": {"cell": {"a": 5.201, "b": 8.924, "c": 9.792, "beta": 90.18}, "sites": [["Li", "4a", 0, 0.1701, 0], ["Ca", "4a", 0.0108, 0.4993, 0.2499], ["Ti", "4a", 0.0076, 0.1661, 0.5], ["F", "4a", 0.1548, 0.0066, 0.6092], ["F", "4a", 0.1817, 0.323, 0.6129], ["F", "4a", 0.1847, 0.3242, 0.1105], ["F", "4a", 0.328, 0.1723, 0.3884], ["F", "4a", 0.3395, 0.1817, 0.8907], ["F", "4a", 0.3594, 0.4985, 0.3883]], "relaxed_in": "r²SCAN+U (U = 1.4 eV on Ti)", "starting_structure": "a calculated one from the Alexandria database"}, "ground_state": {"method": "r²SCAN+U", "program": "dft", "energy_above_hull_meV_per_atom": 13, "band_gap_eV": 2.08, "magnetic_order": "ferromagnetic", "kind_of_order_is_decided_in_this_method": false}, "notes_on_the_results": {"notes": ["Both edges belong to the majority spin.", "The valence bands are as high at Γ, to within 0.01 eV.", "The remaining notes are on the crystal's structure and ground state.", "The crystal's relaxation began in space group P-31c with 18 atoms in the primitive cell, and didn't keep that symmetry.", "The magnetic order is undecided, since the lowest states are too close to rank with confidence."]}, "run_times": {"this_property": ["HSE06 single point with band energies (18 atoms, 32 k-points, bands at 4 k-points, spin-polarised): 62 s on 16 vCPUs (AMD EPYC)."]}}